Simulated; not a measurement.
{"material": "amorphous SiO₂/largely crystalline HfO₂ with an oxide layer of 50% Dy and 50% Ga", "family": "dipole layers between amorphous silica and largely crystalline hafnia", "design": {"dopant": "Ga", "codopant": "Dy", "share": 50}, "added_cations_1e14_per_cm2": {"Dy": 3.63, "Ga": 3.63}, "method": "Learned potentials made this structure. NEP89 quenched the two films, and PET-MAD relaxed them, and then, with every mass set to 25 u, melted the middle of the stack at 5000 K, held it at 3200 K for 4.5 ps, cooled it to 1400 K in 9 ps and then to 100 K, and relaxed it. r²SCAN in our DFT code at 500 eV (PAW, Γ point, dipole correction) then relaxed it for up to 12 steps, towards 0.12 eV/Å. Atoms tagged 0 stayed where the potentials put them, and those tagged 2 moved as one body. The undoped stacks' and crystalline oxides' values were calculated beforehand in our DFT code, with the same PAW files. A threshold shift is the vacuum step of a blank, which is the same stack with a layer of HfO₂, less this stack's. The learned potential is poor for open 4f shells, so it melted Y in place of Dy, and only the DFT relaxation tells the two apart. There Dy is trivalent, with its 4f electrons held in the core, so their levels are left out of the gap.", "check_against_measurements": "This method missed its check: for six elements, differences between mean shifts were 0.32 V off, where 0.25 was allowed and predicting no change gives 0.44. That supports a large change's direction, and not its size. The other quantities are unchecked. Measured with Dy alone, in other stacks: about −0.25 V from a 1 nm cap, of which an unknown share reached the interface (Van Elshocht et al., Journal of Vacuum Science and Technology B 27, 209, 2009). No measured shift was compared for Ga.", "limits": "There is no silicon channel, gate metal or fixed charge, and the layer was put at the interface by hand. The potentials have no explicit long-range electrostatics. PET-MAD's energies favour large dipoles more than r²SCAN's do, so it probably exaggerates differences between layers. The slab's free faces can set its gap. The melt's height is fixed by an assumed volume for each oxide, which the added thickness mostly repeats.", "note": "This is one small glass. Its step scatters from glass to glass by 0.6 to 1.2 V, depending on the layer, so only the mean of many is a prediction. A state's shares are as our DFT code divides it among the atoms, and another division would give other shares.", "caution": "Some of these results are doubtful; see the notes after them.", "zero_of_the_shifts": "The blank only adds HfO₂ to HfO₂, which should shift nothing, yet its vacuum step lies 0.26 ± 0.05 V from that of the stack with no layer, for an unknown cause. So the zero of these shifts is unsure by about that much, and those from the blank were mostly more negative than the measured ones. This layer's mean shift is negative from the blank and positive from the stack with no layer, so the calculation doesn't show which way it moves a threshold.", "threshold_shift_of_all_cells_V": {"mean": -0.204, "standard_error": 0.069, "cells": 127, "mean_from_the_stack_with_no_layer": 0.061}, "r2SCAN": {"vacuum_step_hafnia_less_silica_eV": -1.848, "slab_gap_eV": 4.329, "highest_filled_state_shares": {"O": 0.95, "Si": 0.01, "Hf": 0.02, "Dy": 0.01, "Ga": 0.01}, "lowest_empty_state_shares": {"O": 0.5, "Si": 0.01, "Hf": 0.41, "Dy": 0.02, "Ga": 0.06}, "threshold_shift_V": 0.479, "largest_force_left_eV_per_angstrom": 0.069, "dopants": {"Dy": {"effective_coordination_number": 4.63, "oxygen_bond_angstrom": 2.22, "share_of_its_oxygens_on_Si": 0.76, "share_of_its_oxygens_on_Hf": 0.41}, "Ga": {"effective_coordination_number": 4.15, "oxygen_bond_angstrom": 1.865, "share_of_its_oxygens_on_Si": 0.4, "share_of_its_oxygens_on_Hf": 0.67}}, "Si_O_Si_bridges": 39, "oxygens_on_one_Si": 18, "O_O_bonds": 0}, "structure_from_the_learned_potentials": {"cell_angstrom": [10.5, 10.5, 29.0], "elements": "O O Si O O O O Si Si O O Si O O O Si O O Si Si Si O O Si O O O Si O O Si Si O O O O O Si Si O O O Si Si O O Si O O Si O O O O O O O O O Si O Si Si O O O O Si Si O O Si Hf O O O Hf Hf O O O Hf O Hf O Hf Hf O O Hf Hf O O O O Hf O O O O Hf Hf O Hf Hf O O O O O O O O O Hf Hf Hf Hf O O O O O Hf O O Hf O O O O Hf O O O Hf Hf O O O Hf O O O O Dy Dy O Dy O O Dy Ga Ga Ga O O O O O O O O Ga", "tags": "10001011101011000110110111110011001110110101000100010101111001010000100011221212111121222222212221121212211211221112122212211111111212221122122111111111111111111111", "positions_angstrom": [[9.441, 2.589, 10.686], [0.514, 7.755, 8.065], [7.578, 5.099, 6.104], [5.448, 2.96, 7.458], [9.066, 7.82, 11.694], [6.96, 9.418, 5.887], [9.024, 5.069, 11.892], [8.552, 3.485, 11.759], [2.614, 0.552, 9.534], [1.35, 4.02, 5.519], [9.958, 7.978, 15.42], [0.034, 3.964, 6.504], [1.236, 1.383, 9.826], [4.883, 8.784, 12.335], [3.249, 5.728, 5.75], [6.077, 6.374, 8.358], [7.47, 6.648, 5.53], [9.793, 6.24, 9.718], [10.135, 1.206, 10.124], [3.808, 7.034, 6.514], [5.592, 2.7, 11.013], [6.937, 3.655, 11.258], [5.039, 7.69, 5.685], [6.129, 6.532, 15.522], [7.591, 9.609, 10.411], [8.169, 9.882, 13.002], [6.031, 1.208, 10.642], [1.298, 3.627, 15.385], [6.71, 7.757, 7.791], [0.316, 5.029, 7.695], [6.33, 10.358, 9.732], [4.008, 9.136, 11.041], [4.504, 6.445, 7.888], [2.979, 3.756, 7.591], [0.848, 6.489, 11.845], [3.167, 0.056, 10.99], [5.236, 0.064, 17.431], [4.164, 3.02, 8.415], [9.804, 6.404, 11.321], [9.95, 10.434, 11.138], [4.05, 3.232, 5.267], [1.922, 5.981, 9.534], [5.555, 2.891, 5.852], [9.777, 9.461, 15.967], [9.461, 0.794, 8.698], [3.743, 1.508, 8.823], [9.966, 0.881, 7.168], [5.059, 9.359, 9.792], [0.534, 10.145, 6.856], [2.902, 4.169, 6.0], [2.411, 9.718, 8.595], [6.114, 6.283, 9.957], [6.595, 4.036, 5.34], [4.744, 2.931, 12.381], [0.008, 2.388, 6.892], [8.511, 2.727, 13.148], [8.148, 9.762, 15.949], [3.414, 5.635, 11.779], [2.88, 8.001, 10.824], [0.559, 6.25, 8.706], [9.084, 4.483, 5.938], [8.731, 9.428, 11.556], [1.488, 8.949, 7.509], [4.749, 3.549, 9.87], [8.576, 0.774, 6.358], [6.12, 1.372, 5.676], [6.996, 5.216, 7.639], [7.029, 0.372, 6.613], [2.299, 6.498, 11.047], [2.605, 8.134, 6.624], [6.599, 0.377, 8.237], [6.583, 7.89, 6.166], [1.885, 2.16, 18.434], [1.996, 9.365, 16.204], [6.555, 5.537, 23.725], [1.636, 0.289, 21.919], [4.68, 3.69, 19.678], [2.747, 9.036, 22.201], [5.52, 5.71, 19.506], [9.413, 3.787, 21.72], [6.082, 8.125, 15.956], [1.721, 5.585, 18.547], [7.046, 1.958, 16.455], [9.673, 3.849, 19.594], [4.112, 2.039, 23.689], [1.664, 8.899, 18.077], [0.16, 0.285, 23.306], [4.166, 0.29, 21.725], [9.361, 2.038, 23.68], [2.75, 2.038, 22.21], [7.997, 5.536, 22.197], [9.36, 5.541, 23.676], [6.556, 9.032, 23.726], [3.078, 2.17, 20.073], [1.304, 2.037, 23.733], [5.411, 0.283, 23.31], [4.163, 3.786, 21.726], [0.335, 8.966, 19.749], [0.238, 1.717, 19.437], [6.882, 3.784, 21.918], [4.272, 7.28, 19.666], [5.41, 7.284, 23.303], [0.375, 7.013, 17.892], [5.411, 3.785, 23.311], [7.998, 2.036, 22.203], [8.209, 5.541, 20.051], [3.037, 5.492, 20.095], [1.633, 3.787, 21.92], [8.003, 7.436, 18.091], [3.067, 9.008, 20.064], [9.41, 7.285, 21.714], [6.883, 0.285, 21.916], [0.286, 5.63, 19.99], [2.96, 7.243, 18.126], [5.256, 1.309, 15.856], [0.158, 3.786, 23.309], [6.917, 9.154, 17.622], [2.747, 5.538, 22.203], [1.302, 5.539, 23.727], [9.414, 0.29, 21.718], [8.867, 4.53, 17.878], [4.161, 7.284, 21.719], [6.555, 2.033, 23.729], [4.342, 0.096, 19.444], [7.835, 0.262, 18.405], [8.278, 2.278, 19.926], [9.51, 0.062, 19.55], [5.521, 1.751, 19.601], [0.787, 3.85, 18.299], [3.449, 3.748, 18.069], [2.662, 0.284, 18.284], [0.158, 7.286, 23.301], [8.308, 8.964, 20.148], [1.63, 7.287, 21.909], [4.113, 9.034, 23.676], [7.997, 9.035, 22.195], [7.137, 5.469, 18.193], [3.376, 0.891, 14.561], [6.881, 7.286, 21.908], [1.304, 9.033, 23.726], [9.529, 7.324, 19.614], [9.362, 9.037, 23.671], [4.111, 5.539, 23.681], [2.109, 4.893, 16.169], [10.287, 4.082, 15.317], [9.682, 5.979, 16.136], [5.485, 5.634, 11.828], [6.239, 3.68, 18.306], [8.313, 1.225, 14.602], [5.072, 5.821, 16.544], [7.489, 5.83, 16.058], [6.365, 8.961, 13.816], [3.906, 4.465, 16.387], [7.068, 1.984, 18.436], [1.77, 0.457, 15.387], [6.153, 0.551, 14.358], [6.009, 6.546, 13.909], [1.963, 3.36, 13.933], [4.539, 3.173, 15.283], [1.597, 2.197, 16.294], [10.399, 0.22, 15.036], [10.243, 9.805, 17.533], [5.528, 8.817, 19.193], [3.555, 2.557, 13.71]]}, "structure_after_r2SCAN": {"cell_angstrom": [10.5, 10.5, 29.0], "elements": "O O Si O O O O Si Si O O Si O O O Si O O Si Si Si O O Si O O O Si O O Si Si O O O O O Si Si O O O Si Si O O Si O O Si O O O O O O O O O Si O Si Si O O O O Si Si O O Si Hf O O O Hf Hf O O O Hf O Hf O Hf Hf O O Hf Hf O O O O Hf O O O O Hf Hf O Hf Hf O O O O O O O O O Hf Hf Hf Hf O O O O O Hf O O Hf O O O O Hf O O O Hf Hf O O O Hf O O O O Dy Dy O Dy O O Dy Ga Ga Ga O O O O O O O O Ga", "tags": "10001011101011000110110111110011001110110101000100010101111001010000100011221212111121222222212221121212211211221112122212211111111212221122122111111111111111111111", "positions_angstrom": [[9.517, 2.559, 10.683], [0.514, 7.755, 8.065], [7.578, 5.099, 6.104], [5.448, 2.96, 7.458], [9.055, 7.779, 11.674], [6.96, 9.418, 5.887], [9.054, 5.03, 11.885], [8.58, 3.456, 11.702], [2.633, 0.543, 9.528], [1.35, 4.02, 5.519], [10.026, 7.759, 15.141], [0.034, 3.964, 6.504], [1.268, 1.392, 9.797], [4.913, 8.831, 12.338], [3.249, 5.728, 5.75], [6.077, 6.374, 8.358], [7.47, 6.648, 5.53], [9.793, 6.213, 9.709], [10.182, 1.186, 10.098], [3.808, 7.034, 6.514], [5.679, 2.638, 10.922], [7.02, 3.596, 11.086], [5.039, 7.69, 5.685], [6.222, 6.346, 15.307], [7.627, 9.545, 10.35], [8.268, 9.891, 12.901], [6.058, 1.128, 10.617], [1.365, 3.382, 15.131], [6.71, 7.757, 7.791], [0.316, 5.029, 7.695], [6.345, 10.285, 9.704], [4.026, 9.128, 11.049], [4.504, 6.445, 7.888], [2.979, 3.756, 7.591], [0.844, 6.487, 11.833], [3.193, 0.058, 10.984], [5.383, -0.15, 17.204], [4.164, 3.02, 8.415], [9.808, 6.372, 11.307], [10.031, 10.365, 11.049], [4.05, 3.232, 5.267], [1.927, 6.006, 9.526], [5.555, 2.891, 5.852], [9.86, 9.244, 15.69], [9.461, 0.794, 8.698], [3.743, 1.508, 8.823], [9.966, 0.881, 7.168], [5.061, 9.307, 9.775], [0.534, 10.145, 6.856], [2.902, 4.169, 6.0], [2.411, 9.718, 8.595], [6.116, 6.28, 9.952], [6.595, 4.036, 5.34], [4.871, 2.912, 12.301], [0.008, 2.388, 6.892], [8.44, 2.697, 13.077], [8.24, 9.574, 15.714], [3.391, 5.608, 11.769], [2.875, 8.008, 10.871], [0.559, 6.25, 8.706], [9.084, 4.483, 5.938], [8.793, 9.391, 11.47], [1.488, 8.949, 7.509], [4.787, 3.539, 9.852], [8.576, 0.774, 6.358], [6.12, 1.372, 5.676], [6.996, 5.216, 7.639], [7.029, 0.372, 6.613], [2.297, 6.5, 11.047], [2.605, 8.134, 6.624], [6.599, 0.377, 8.237], [6.583, 7.89, 6.166], [2.011, 1.941, 18.176], [2.108, 9.131, 15.917], [6.728, 5.331, 23.457], [1.809, 0.083, 21.651], [4.799, 3.509, 19.408], [2.92, 8.83, 21.933], [5.663, 5.531, 19.244], [9.585, 3.581, 21.452], [6.209, 7.923, 15.782], [1.851, 5.368, 18.286], [7.141, 1.8, 16.267], [9.81, 3.64, 19.326], [4.285, 1.833, 23.421], [1.792, 8.668, 17.774], [0.333, 0.079, 23.038], [4.339, 0.083, 21.457], [9.534, 1.832, 23.412], [2.922, 1.832, 21.942], [8.169, 5.33, 21.929], [9.532, 5.335, 23.408], [6.729, 8.826, 23.457], [3.212, 1.967, 19.803], [1.476, 1.831, 23.465], [5.584, 0.077, 23.042], [4.336, 3.58, 21.458], [0.49, 8.753, 19.471], [0.372, 1.501, 19.178], [7.055, 3.578, 21.65], [4.406, 7.082, 19.396], [5.583, 7.078, 23.035], [0.502, 6.786, 17.609], [5.583, 3.579, 23.043], [8.171, 1.83, 21.934], [8.368, 5.334, 19.789], [3.194, 5.273, 19.823], [1.806, 3.581, 21.651], [8.165, 7.217, 17.83], [3.215, 8.801, 19.802], [9.583, 7.079, 21.446], [7.056, 0.079, 21.647], [0.445, 5.427, 19.731], [3.087, 7.027, 17.86], [5.355, 1.139, 15.669], [0.331, 3.58, 23.04], [7.077, 8.947, 17.417], [2.92, 5.332, 21.935], [1.475, 5.333, 23.459], [9.587, 0.084, 21.45], [8.999, 4.318, 17.617], [4.334, 7.078, 21.451], [6.728, 1.827, 23.461], [4.47, -0.11, 19.17], [7.993, 0.08, 18.163], [8.417, 2.089, 19.688], [9.673, -0.155, 19.28], [5.637, 1.547, 19.333], [0.922, 3.632, 18.056], [3.565, 3.547, 17.794], [2.786, 0.068, 18.002], [0.331, 7.08, 23.032], [8.458, 8.752, 19.867], [1.802, 7.081, 21.64], [4.286, 8.828, 23.407], [8.169, 8.829, 21.927], [7.271, 5.269, 17.951], [3.495, 0.683, 14.37], [7.054, 7.08, 21.64], [1.477, 8.827, 23.457], [9.687, 7.112, 19.339], [9.535, 8.831, 23.402], [4.284, 5.333, 23.412], [2.162, 4.671, 15.892], [10.348, 3.815, 15.071], [9.78, 5.749, 15.879], [5.462, 5.446, 11.736], [6.386, 3.489, 18.108], [8.424, 1.136, 14.471], [5.141, 5.636, 16.297], [7.577, 5.612, 15.819], [6.52, 8.827, 13.674], [3.963, 4.301, 16.116], [7.199, 1.786, 18.22], [1.865, 0.23, 15.119], [6.265, 0.416, 14.192], [6.096, 6.404, 13.702], [2.025, 3.087, 13.686], [4.616, 2.979, 15.08], [1.68, 1.973, 16.052], [10.496, 0.018, 14.799], [10.352, 9.551, 17.261], [5.67, 8.608, 18.957], [3.65, 2.339, 13.519]]}, "notes_on_the_results": {"known_limit": "Where our DFT code holds a lanthanide's 4f shell in the core, it uses pslibrary's PAW files with an added f projector. That projector was set by agreement with VASP, so a repeat in VASP isn't wholly independent. "}, "run_times": ["melt and quench of 2 cells with the learned potential PET-MAD, 64 runs (164 atoms): 2,379 to 7,115 s each on 4 vCPUs (AMD EPYC, Intel Xeon).", "r²SCAN relaxation in our DFT code, 128 runs (164 atoms): 133 to 1,207 s each on 16 vCPUs (AMD EPYC, Intel Xeon).", "HSE06 single point in our DFT code, 4 runs (164 atoms): 446 to 975 s each on 16 vCPUs (AMD EPYC, Intel Xeon)."]}